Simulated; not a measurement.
{"formula": "GeS2", "space_group": "P2_1/c", "property": "refractive index and optical absorption", "method": {"name": "r²SCAN+rVV10 by independent particles, moved to HSE06's gap, without excitons, local fields, phonons or spin–orbit coupling", "program": "dft", "known_error": "In our tests on 54 crystals with direct gaps over 1.2 eV, it missed the refractive index measured below the gap by 3% on average, while Abbe numbers were about a quarter too high, and absorption near the edge was often only half the measured."}, "notes": ["Local fields would lower the index and the absorption most for light polarised perpendicular to its layers. In our tests on four layered semiconductors, that index less the one within the layers was 0.2 to 0.6 too high, so a large birefringence may be half the real one, and a small one many times too small or of the wrong sign.", "The onsets share the error of HSE06's gap. In our tests on 150 semiconductors to which it gave 1 to 4 eV, HSE06 missed the measured gap by 0.3 eV on average, and was up to about 1 eV too narrow in ionic ones.", "Coordinates of k are in the reciprocal axes of the conventional cell.", "The remaining notes are on the crystal's structure and ground state.", "A real form can lie above another if it is made at high pressure or temperature. DFT can also misrank two forms, as r²SCAN puts rutile above anatase, and hcp Co above bcc.", "The gap in r²SCAN+rVV10 is typically 20 to 30% too narrow, by our tests."], "caution": "The crystal's structure or ground state is in some doubt; see the notes after the results.", "structure": {"cell": {"a": 6.719, "b": 16.123, "c": 11.445, "beta": 90.79}, "sites": [["Ge", "4e", 0.1576, 0.1527, 0.279], ["Ge", "4e", 0.1734, 0.6925, 0.7761], ["Ge", "4e", 0.329, 0.1516, 0.7208], ["Ge", "4e", 0.34, 0.5025, 0.7045], ["S", "4e", 0.0732, 0.1691, 0.5998], ["S", "4e", 0.1686, 0.6772, 0.2133], ["S", "4e", 0.1763, 0.6091, 0.622], ["S", "4e", 0.2213, 0.0364, 0.3779], ["S", "4e", 0.2727, 0.1129, 0.1053], ["S", "4e", 0.3294, 0.2442, 0.8633], ["S", "4e", 0.3332, 0.0257, 0.8005], ["S", "4e", 0.4202, 0.6677, 0.9019]], "relaxed_in": "r²SCAN+rVV10", "starting_structure": "a measured one from the Crystallography Open Database"}, "values": {"refractive_index_at_long_wavelengths": 2.23, "electronic_permittivity": 4.97, "refractive_index_at_589_nm": 2.33, "refractive_index_at_589_nm_by_polarisation": {"nearly perpendicular to the ab plane": 2.26, "at 9° from a": 2.32, "along b": 2.39}, "birefringence_at_long_wavelengths": 0.106, "birefringence_at_589_nm": 0.129, "abbe_number": 18, "onset_of_direct_absorption_at_1_per_μm_eV": 3.72, "onset_above_band_gap_eV": 0.25, "onset_of_direct_absorption_at_10_per_μm_eV": 4.08, "direct_absorption_at_589_nm_per_μm": 0, "efficiency_of_an_ideal_solar_cell_0.5_μm_thick_by_direct_absorption_percent": 0.7}, "measured": ["Measured on GeS2 (amorphous): refractive index 2.2 (at 589 nm).", "Measured on GeS2 (amorphous): refractive index 2.1635 (at 532 nm)."], "ground_state": {"method": "r²SCAN+rVV10", "program": "dft", "energy_above_hull_meV_per_atom": 8, "magnetic_order": "none"}, "notes_on_the_results": {"notes": ["Every transition is moved up by 0.75 eV, which makes the least direct gap 3.47 eV, as in HSE06. That is also its band gap.", "The transition across r²SCAN+rVV10's least direct gap, at a point near k = (0, 0, 0.11), is weak: its Kane energy 2|p|²/m is 0.08 eV, as a mean over polarisations. That is summed over the 3 transitions within about 0.03 eV of the lowest. The first transition at that point whose mean Kane energy is 1 eV or more lies 0.64 eV higher.", "Some polarisation reaches 1 per μm at 3.59 eV, and at 3.79 eV all of them do, a spread of 0.20 eV. The first polarisation lies at 4° from a and the last nearly perpendicular to the ab plane, 89° apart. In between, the strongest absorption falls back to 0.86 per μm, at 3.69 eV.", "Up to 10 eV, the mean ε₂, smoothed, has peaks of 4.4 at 4.9 eV, 8.6 at 6.8 eV and 9.0 at 7.9 eV.", "The remaining notes are on the crystal's structure and ground state.", "The crystal lies 8 meV per atom above another structure of this formula, a measured one (COD 1528803) in space group I-42d, whose strongest bonds, judged by their lengths, form a three-dimensional network."]}, "run_times": {"this_property": ["HSE06 single point with band energies (48 atoms, 4 k-points, bands at 2 k-points): 3.1 min on 32 vCPUs (AMD EPYC).", "r²SCAN+rVV10 single point with independent-particle optics, 2 runs (48 atoms, 16 k-points): 59 s (1 k-point for the optics, 97 empty bands) and 28 min (223 empty bands) on 16 vCPUs (AMD EPYC).", "Together these used 9.5 vCPU-hours."]}}